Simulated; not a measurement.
{"series": "Crystals in I4/mmm with 2 Cu, 2 Si and 1 X in the primitive cell (further candidates)", "what_changes": "the element X, and at times its site or the structure's type", "about": "These values are gathered from the members' own records, and the series may have further members that aren't given here. A pair of members is compared in the methods that have both. The methods disagree on it if two put it in opposite orders, each by more than any stated margin, and it's otherwise too close to tell if one is within that margin. Signs are counted likewise. A percentage is null where the mean size is within the margin. Agreement between methods doesn't show that they're right.", "quantities": [{"quantity": "the mean ρλ at 295 K, in 1e-16 Ω m²", "methods_and_checks": ["Plane-wave PAW DFT, on perfect crystals, each at its functional's own 0 K lattice."], "members": [{"member": "CaCu2Si2 (space group I4/mmm)", "note": "In HSE06 the program warned of a possible lower state, with a gap or unpaired spins, though true metals can get that warning too. A search of the primitive cell found none.", "r²SCAN": 12.3, "PBEsol": 12.0, "RPBE": 12.7, "r²SCAN with spin–orbit coupling": 12.3, "LAK": 12.4, "TASK": 12.4, "HSE06": 12.4}, {"member": "SrCu2Si2 (space group I4/mmm)", "note": "In HSE06 the program warned of a possible lower state, with a gap or unpaired spins, though true metals can get that warning too. A search of the primitive cell found none.", "r²SCAN": 12.5, "PBEsol": 12.3, "RPBE": 12.9, "r²SCAN with spin–orbit coupling": 12.5, "LAK": 12.6, "TASK": 12.5, "HSE06": 12.5}, {"member": "LaCu2Si2 (space group I4/mmm)", "r²SCAN": 15.2, "PBEsol": 15.1, "RPBE": 16.2, "r²SCAN with spin–orbit coupling": 15.2, "LAK": 15.5, "TASK": 15.4, "HSE06": 15.2}], "agreement": {"margin": 0.05, "all methods": {"on_each_member's_sign": {"agree": 3, "disagree": 0}, "on_each_pair's_order": {"agree": 3, "disagree": 0}}, "PBEsol against r²SCAN": {"on_each_member's_sign": {"agree": 3, "disagree": 0}, "on_each_pair's_order": {"agree": 3, "disagree": 0}, "mean_difference": -0.2, "mean_absolute_difference_as_percent_of_the_mean_size": 1.5, "mean_absolute_difference_in_changes_between_members_as_percent_of_their_mean_size": 6.9}, "RPBE against r²SCAN": {"on_each_member's_sign": {"agree": 3, "disagree": 0}, "on_each_pair's_order": {"agree": 3, "disagree": 0}, "mean_difference": 0.6, "mean_absolute_difference_as_percent_of_the_mean_size": 4.5, "mean_absolute_difference_in_changes_between_members_as_percent_of_their_mean_size": 20.7}, "r²SCAN with spin–orbit coupling against r²SCAN": {"on_each_member's_sign": {"agree": 3, "disagree": 0}, "on_each_pair's_order": {"agree": 3, "disagree": 0}, "mean_difference": 0.0, "mean_absolute_difference_as_percent_of_the_mean_size": 0.0, "mean_absolute_difference_in_changes_between_members_as_percent_of_their_mean_size": 0.0}, "LAK against r²SCAN": {"on_each_member's_sign": {"agree": 3, "disagree": 0}, "on_each_pair's_order": {"agree": 3, "disagree": 0}, "mean_difference": 0.167, "mean_absolute_difference_as_percent_of_the_mean_size": 1.2, "mean_absolute_difference_in_changes_between_members_as_percent_of_their_mean_size": 6.9}, "TASK against r²SCAN": {"on_each_member's_sign": {"agree": 3, "disagree": 0}, "on_each_pair's_order": {"agree": 3, "disagree": 0}, "mean_difference": 0.1, "mean_absolute_difference_as_percent_of_the_mean_size": 0.8, "mean_absolute_difference_in_changes_between_members_as_percent_of_their_mean_size": 6.9}, "HSE06 against r²SCAN": {"on_each_member's_sign": {"agree": 3, "disagree": 0}, "on_each_pair's_order": {"agree": 3, "disagree": 0}, "mean_difference": 0.0333, "mean_absolute_difference_as_percent_of_the_mean_size": 0.2, "mean_absolute_difference_in_changes_between_members_as_percent_of_their_mean_size": 3.4}}}, {"quantity": "the bulk's mean phonon-limited resistivity at 295 K, in µΩ cm", "methods_and_checks": ["Plane-wave PAW DFT, on perfect crystals, each at its functional's own 0 K lattice. The linearised Boltzmann equation was solved with harmonic phonons and their couplings from density-functional perturbation theory. It leaves out thermal expansion, anharmonicity, defects, and scattering by other electrons or by spins. A mean resistivity is that of the mean conductivity. A mean free path is the Fermi surface's ρλ over the resistivity, unless it's weighted by the current. This method missed its lab check. At room temperature the main method differed from the measured phonon-limited resistivities of 10 compounds by a factor of 1.6 on average (7 too low). Studies of one compound can differ by 70%. It differed from 16 less certain values, most of which include defects' resistance, by a factor of 1.9 on average (15 too low)."], "members": [{"member": "CaCu2Si2 (space group I4/mmm)", "r²SCAN": 8.41, "PBEsol": 8.23, "RPBE": 9.06}, {"member": "SrCu2Si2 (space group I4/mmm)", "r²SCAN": 9.9, "PBEsol": 9.4, "RPBE": 10.4, "r²SCAN with spin–orbit coupling": 9.93}, {"member": "LaCu2Si2 (space group I4/mmm)", "r²SCAN": 12.8, "PBEsol": 11.9, "RPBE": 12.3, "r²SCAN with spin–orbit coupling": 12.8}], "agreement": {"margin": 0.05, "all methods": {"on_each_member's_sign": {"agree": 3, "disagree": 0}, "on_each_pair's_order": {"agree": 3, "disagree": 0}}, "PBEsol against r²SCAN": {"on_each_member's_sign": {"agree": 3, "disagree": 0}, "on_each_pair's_order": {"agree": 3, "disagree": 0}, "mean_difference": -0.527, "mean_absolute_difference_as_percent_of_the_mean_size": 5.1, "mean_absolute_difference_in_changes_between_members_as_percent_of_their_mean_size": 16.4}, "RPBE against r²SCAN": {"on_each_member's_sign": {"agree": 3, "disagree": 0}, "on_each_pair's_order": {"agree": 3, "disagree": 0}, "mean_difference": 0.217, "mean_absolute_difference_as_percent_of_the_mean_size": 5.3, "mean_absolute_difference_in_changes_between_members_as_percent_of_their_mean_size": 26.2}, "r²SCAN with spin–orbit coupling against r²SCAN": {"on_each_member's_sign": {"agree": 2, "disagree": 0}, "on_each_pair's_order": {"agree": 1, "disagree": 0}, "mean_difference": 0.015, "mean_absolute_difference_as_percent_of_the_mean_size": 0.1, "mean_absolute_difference_in_changes_between_members_as_percent_of_their_mean_size": 1.0}}}, {"quantity": "the mean resistivity of a 10 nm square line with diffuse walls at 295 K, in µΩ cm", "methods_and_checks": ["Plane-wave PAW DFT, on perfect crystals, each at its functional's own 0 K lattice. Each film or square line is a flawless single crystal at 295 K, with the bulk's bands, and with walls that are assumed to scatter every electron diffusely. Grain boundaries, liners, surface states and confinement are left out, so the narrowest widths only show that model's limit. It's solved in the relaxation-time approximation, in which each state takes the transport time of the nearest patch of the Fermi surface in the bulk's full Boltzmann solution for scattering by phonons. A mean is over 192 evenly spread orientations, as for long grains in series. This model passed its lab check on elemental metals' films. With diffuse faces the main method differed from 16 measured rises in resistivity of thin single-crystal films, of 6 elemental metals and nearly all from one laboratory, by 39% on average (12 too low), where our limit for passing is 50%, and gave about half of the one magnet's. It differed from 12 less certain values by a factor of 1.5 on average. An earlier study of this model missed a stricter limit on more films. Lines are unchecked. No compound has a firm check."], "members": [{"member": "CaCu2Si2 (space group I4/mmm)", "r²SCAN": 20.8, "PBEsol": 20.4, "RPBE": 21.9}, {"member": "SrCu2Si2 (space group I4/mmm)", "r²SCAN": 22.4, "PBEsol": 21.8, "RPBE": 23.6, "r²SCAN with spin–orbit coupling": 22.4}, {"member": "LaCu2Si2 (space group I4/mmm)", "r²SCAN": 27.6, "PBEsol": 26.6, "RPBE": 27.9, "r²SCAN with spin–orbit coupling": 27.6}], "agreement": {"margin": 0.2, "all methods": {"on_each_member's_sign": {"agree": 3, "disagree": 0}, "on_each_pair's_order": {"agree": 3, "disagree": 0}}, "PBEsol against r²SCAN": {"on_each_member's_sign": {"agree": 3, "disagree": 0}, "on_each_pair's_order": {"agree": 3, "disagree": 0}, "mean_difference": -0.667, "mean_absolute_difference_as_percent_of_the_mean_size": 2.8, "mean_absolute_difference_in_changes_between_members_as_percent_of_their_mean_size": 8.8}, "RPBE against r²SCAN": {"on_each_member's_sign": {"agree": 3, "disagree": 0}, "on_each_pair's_order": {"agree": 3, "disagree": 0}, "mean_difference": 0.867, "mean_absolute_difference_as_percent_of_the_mean_size": 3.7, "mean_absolute_difference_in_changes_between_members_as_percent_of_their_mean_size": 13.2}, "r²SCAN with spin–orbit coupling against r²SCAN": {"on_each_member's_sign": {"agree": 2, "disagree": 0}, "on_each_pair's_order": {"agree": 1, "disagree": 0}, "mean_difference": 0.0, "mean_absolute_difference_as_percent_of_the_mean_size": 0.0, "mean_absolute_difference_in_changes_between_members_as_percent_of_their_mean_size": 0.0}}}]}